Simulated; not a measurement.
{"formula": "Sc2Mg2AuCd3", "space_group": "P-4m2", "property": "plasma frequency and Fermi velocity", "method": {"name": "r²SCAN", "program": "The DFT code and BoltzTraP2 26.3.1", "known_error": "In our tests on 28 metals, its plasma frequencies missed the measured ones by 13% in the median and were mostly too high, most of all in the magnets Fe and FeSn, at 1.7 and 2.6 times the measured."}, "notes": ["BoltzTraP2 interpolated the bands from 135 irreducible k-points. The sums over the Fermi surface are at 300 K, without spin–orbit coupling. The plasma frequency is Drude's, unscreened. All electrons are taken to have one mean free path λ, which isn't calculated. Correlations that make electrons heavier are left out."], "values": {"plasma_frequency_eV": 4.72, "rms_fermi_velocity_1e5_m_per_s": 7.13, "resistivity_times_mean_free_path_1e-16_ohm_m2": 16.8, "lowest_plasma_frequency_eV": 4.39, "highest_plasma_frequency_eV": 4.87, "resistivity_times_mean_free_path_along_best_axis_1e-16_ohm_m2": 15.4, "resistivity_times_mean_free_path_along_worst_axis_1e-16_ohm_m2": 20.6}, "structure": {"cell": {"a": 4.852, "c": 6.829}, "sites": [["Sc", "2g", 0, 0.5, 0.2385], ["Mg", "2g", 0, 0.5, 0.7564], ["Au", "1a", 0, 0, 0], ["Cd", "1b", 0.5, 0.5, 0], ["Cd", "1c", 0.5, 0.5, 0.5], ["Cd", "1d", 0, 0, 0.5]], "relaxed_in": "r²SCAN", "starting_structure": "a calculated one from the Open Quantum Materials Database"}, "ground_state": {"method": "r²SCAN", "program": "dft", "energy_above_hull_meV_per_atom": 0, "magnetic_order": "none"}, "notes_on_the_results": {"notes": ["The plasma frequency is 4.87 eV in the ab plane and 4.39 along c, with a root mean square of 4.72. On their own k-mesh, these sums have 0.34 states per eV and atom at the Fermi level.", "The resistivity times λ is 15.4 × 10⁻¹⁶ Ω m² in the ab plane and 20.6 along c, with a harmonic mean of 16.8."]}, "run_times": {"this_property": ["r²SCAN single point with band energies, 2 runs (8 atoms, 256 k-points): 10 s (bands at 60 k-points) and 15 s (bands at 135 k-points) on 4 vCPUs (AMD EPYC).", "r²SCAN single point with band energies (8 atoms, 256 k-points, bands at 320 k-points): 15 s on 16 vCPUs (AMD EPYC).", "BoltzTraP2, band interpolation and Boltzmann transport, 2 runs (8 atoms, 5 bands): 7 s (60 irreducible k-points) and 7 s (135 irreducible k-points) on 4 vCPUs (Intel Xeon).", "Together these used 6.6 vCPU-minutes."]}}